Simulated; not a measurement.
{"series": "Ga on Ge's site in different crystals, at a charge of −1, as a scatterer of heat", "what_changes": "the host, in order of its own conductivity", "about": "These values are gathered from the members' own records, and the series may have further members that aren't given here. A pair of members is compared in the methods that have both. The methods disagree on it if two put it in opposite orders, each by more than any stated margin, and it's otherwise too close to tell if one is within that margin. Signs are counted likewise. A percentage is null where the mean size is within the margin. Agreement between methods doesn't show that they're right.", "quantities": [{"quantity": "the thermal resistivity that 1e20 defects per cm³ add at 300 K, in m K/kW", "methods_and_checks": ["Each value is from VASP's force constants in that method, our T-matrix for one defect, and phono3py's Boltzmann equation, with our own sum over the three lowest branches. HSE06 and PBEsol take part of their force constants from r²SCAN, so the three aren't independent. Scattering by free carriers is left out, and for dopants that give them the measured added resistivity is typically four times r²SCAN's. For other impurities r²SCAN's is typically off by a factor of 1.6, either way. Both missed our pass mark of 1.5. Defects nearly always lower the conductivity, so the tally of signs says little here."], "members": [{"member": "rutile GeO2", "r²SCAN": 0.723, "HSE06": 0.807, "PBEsol": 0.868}, {"member": "Ge", "r²SCAN": 1.06, "HSE06": 1.15, "PBEsol": 1.34}, {"member": "ordered SiGe", "r²SCAN": 0.838, "HSE06": 0.983, "PBEsol": 0.934}], "agreement": {"all methods": {"on_each_member's_sign": {"agree": 3, "disagree": 0}, "on_each_pair's_order": {"agree": 3, "disagree": 0}}, "HSE06 against r²SCAN": {"on_each_member's_sign": {"agree": 3, "disagree": 0}, "on_each_pair's_order": {"agree": 3, "disagree": 0}, "mean_difference": 0.106, "mean_absolute_difference_as_percent_of_the_mean_size": 12.2, "mean_absolute_difference_in_changes_between_members_as_percent_of_their_mean_size": 18.1}, "PBEsol against r²SCAN": {"on_each_member's_sign": {"agree": 3, "disagree": 0}, "on_each_pair's_order": {"agree": 3, "disagree": 0}, "mean_difference": 0.174, "mean_absolute_difference_as_percent_of_the_mean_size": 19.9, "mean_absolute_difference_in_changes_between_members_as_percent_of_their_mean_size": 54.6}}}, {"quantity": "the fall in the conductivity, as a mean over directions, at 300 K with 1e20 defects per cm³, in per cent", "methods_and_checks": ["Each value is from VASP's force constants in that method, our T-matrix for one defect, and phono3py's Boltzmann equation, with our own sum over the three lowest branches. HSE06 and PBEsol take part of their force constants from r²SCAN, so the three aren't independent. Scattering by free carriers is left out, and for dopants that give them the measured added resistivity is typically four times r²SCAN's. For other impurities r²SCAN's is typically off by a factor of 1.6, either way. Both missed our pass mark of 1.5. Defects nearly always lower the conductivity, so the tally of signs says little here."], "members": [{"member": "rutile GeO2", "r²SCAN": 3.7, "HSE06": 4.0, "PBEsol": 3.7}, {"member": "Ge", "r²SCAN": 5.8, "HSE06": 6.8, "PBEsol": 6.1}, {"member": "ordered SiGe", "r²SCAN": 9.7, "HSE06": 11.6, "PBEsol": 9.1}], "agreement": {"margin": 1.0, "all methods": {"on_each_member's_sign": {"agree": 3, "disagree": 0}, "on_each_pair's_order": {"agree": 3, "disagree": 0}}, "HSE06 against r²SCAN": {"on_each_member's_sign": {"agree": 3, "disagree": 0}, "on_each_pair's_order": {"agree": 3, "disagree": 0}, "mean_difference": 1.07, "mean_absolute_difference_as_percent_of_the_mean_size": 16.7, "mean_absolute_difference_in_changes_between_members_as_percent_of_their_mean_size": 26.7}, "PBEsol against r²SCAN": {"on_each_member's_sign": {"agree": 3, "disagree": 0}, "on_each_pair's_order": {"agree": 3, "disagree": 0}, "mean_difference": -0.1, "mean_absolute_difference_as_percent_of_the_mean_size": 4.7, "mean_absolute_difference_in_changes_between_members_as_percent_of_their_mean_size": 15.0}}}, {"quantity": "the guest's mean stiffness against being moved alone, as a change in per cent from that of the atom that it replaces", "methods_and_checks": ["Each value is from VASP's force constants in that method, our T-matrix for one defect, and phono3py's Boltzmann equation, with our own sum over the three lowest branches. HSE06 and PBEsol take part of their force constants from r²SCAN, so the three aren't independent. Scattering by free carriers is left out, and for dopants that give them the measured added resistivity is typically four times r²SCAN's. For other impurities r²SCAN's is typically off by a factor of 1.6, either way. Both missed our pass mark of 1.5."], "members": [{"member": "rutile GeO2", "r²SCAN": -29.0, "HSE06": -32.0, "PBEsol": -31.0}, {"member": "Ge", "r²SCAN": -11.0, "HSE06": -13.0, "PBEsol": -11.0}, {"member": "ordered SiGe", "r²SCAN": -12.0, "HSE06": -14.0, "PBEsol": -11.0}], "agreement": {"margin": 2.0, "all methods": {"on_each_member's_sign": {"agree": 3, "disagree": 0}, "on_each_pair's_order": {"agree": 2, "disagree": 0, "too_close_to_tell": 1}}, "HSE06 against r²SCAN": {"on_each_member's_sign": {"agree": 3, "disagree": 0}, "on_each_pair's_order": {"agree": 2, "disagree": 0, "too_close_to_tell": 1}, "mean_difference": -2.33, "mean_absolute_difference_as_percent_of_the_mean_size": 13.5, "mean_absolute_difference_in_changes_between_members_as_percent_of_their_mean_size": 5.6}, "PBEsol against r²SCAN": {"on_each_member's_sign": {"agree": 3, "disagree": 0}, "on_each_pair's_order": {"agree": 2, "disagree": 0, "too_close_to_tell": 1}, "mean_difference": -0.333, "mean_absolute_difference_as_percent_of_the_mean_size": 5.8, "mean_absolute_difference_in_changes_between_members_as_percent_of_their_mean_size": 16.7}}}]}